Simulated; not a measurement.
{"formula": "Y2O3", "space_group": "Ia-3", "property": "a dopant's or impurity's charge states, levels and formation energy", "of": {"defect": "Ge on Y's site", "site": ["Y", "8a", 0, 0, 0]}, "series": ["Guests on Y's site in Y2O3 (Ia-3)", "Ge on Y's site in different crystals"], "results": {"r²SCAN": {"method": {"name": "r²SCAN supercell at one k-point, searched from several starting structures in PBEsol, corrected for its size, and set against HSE06's band edges, with the energies of the states that are stable or nearly so from a larger supercell of 160 atoms", "program": "VASP 6.6.1 for the supercells and the alignment of the band edges, and our DFT code for the host's permittivities, gap in HSE06 and competing phases, with our own scripts for the search, the relaxations and the size correction", "known_error": "As it's run here, 16 levels of single donors were 0.12 eV from measured ones on average, or 39% of their mean depth. It gave no value for 4 more, which may be the harder ones. The tests of the method as it's run here weren't blind: the calculation, and our rules for which values count, were refined after results on those cases had been seen, though nothing was fitted to them. With earlier builds and no larger supercell, a blind test missed our pass mark on 20 donors, whose depths were 0.15 eV from measured ones on average (75% of the mean depth). Formation energies were checked only for 8 interstitial 3d metals in Si, and were 0.43 eV (16%) from measured ones on average, and mostly too low.", "formation_energies": "They are VASP's, all lowered by 0.01 eV, which is our DFT code's difference from it on single points at a charge of +1, each with its own elements. That is because VASP's PAW files here are lighter."}, "values": {"host_band_gap_in_HSE06_eV": 5.65, "stable_charges": [1, -1], "transition_levels": [{"charges": "+1/-1", "above_valence_band_eV": 3.62, "below_conduction_band_eV": 2.04}], "formation_energy_with_fermi_level_at_valence_band_top_eV": {"+1": -1.52, "0": 2.6, "-1": 5.71}, "formation_energy_with_fermi_level_in_mid_gap_eV": 1.31, "growth_for_these_energies": {"favours_the_defect": "most", "chemical_potentials_from_elements_at_0_K_eV": {"Ge": 0.0, "Y": -5.13}, "in_equilibrium_with": ["elemental Ge", "solid Y₄GeO₈ (structure by analogy)"]}}, "bader_charges": {"method": "Bader's partition of r²SCAN's density in our DFT code, on VASP's structures and spins, in units of e. They are usually much smaller than formal charges.", "by_the_cell's_charge": {"+1": {"guest": 2.43, "atom_that_it_replaces": 2.22, "nearest_neighbours": [{"element": "O", "count": 6, "mean_charge": -1.41, "in_the_perfect_crystal": -1.47}]}, "−1": {"guest": 1.29, "atom_that_it_replaces": 2.22, "nearest_neighbours": [{"element": "O", "count": 3, "mean_charge": -1.43, "in_the_perfect_crystal": -1.47}]}}}, "second_code": {"method": "Our DFT code repeated the stable states in r²SCAN as single points on VASP's structures and spins, with its own PAW files and its own energies of the elements. It then searched each for a lower electronic state, with the spin free and the atoms held. The structures, the band edges, any change in a larger supercell and any hydrogen-like estimate are taken from the first calculation, so those aren't checked.", "levels_above_valence_band": {"(+1/−1)": {"VASP_eV": 3.62, "dft_eV": 3.62, "difference_as_percent_of_the_gap": 0.1}}, "formation_energy_from_the_elements_in_mid_gap": {"VASP_eV": 6.45, "dft_eV": 6.44, "difference_as_percent": -0.1}, "search_by_charge": {"+1": "It found no state more than 0.05 eV lower.", "−1": "It found no state more than 0.05 eV lower."}}, "g0w0": {"method": "Our DFT code ran G₀W₀ from r²SCAN, without spin–orbit coupling, on the host's own cell, with a k-mesh of 2×2×2, and on the defect's closed shells, with the supercell's 80 sites and one k-point. A closed shell's quasiparticle gives the level with the atoms held, and our own code corrects that for the cell's size, taking its charge as a point. VASP's energy of the relaxation that follows is added where an electron leaves, and subtracted where one arrives. A level that takes several electrons at once is the mean of its steps. These levels weren't converged in the cell's size or checked against measurements, and a d or f level can depend strongly on the functional from which G₀W₀ starts.", "host's_gap_eV": 6.19, "levels": {"(+1/−1)": {"r²SCAN's_level_as_percent_of_HSE06's_gap": 64, "G₀W₀'s_level_above_its_valence_band_eV": 3.94, "as_percent_of_its_gap": 64, "steps": [{"from_charge": 1, "to_charge": 0, "G₀W₀'s_level_with_the_atoms_held_eV": 5.54, "r²SCAN's_relaxation_energy_eV": 0.9, "change_in_a_larger_supercell_eV": -0.06}, {"from_charge": -1, "to_charge": 0, "G₀W₀'s_level_with_the_atoms_held_eV": 1.95, "r²SCAN's_relaxation_energy_eV": 1.27, "change_in_a_larger_supercell_eV": 0.07}]}}}}, "HSE06": {"method": {"name": "HSE06 supercell at one k-point, with the atoms relaxed from where r²SCAN left them after a search in PBEsol, and also from where the other hybrid did, and corrected for its size, with r²SCAN's changes of energy in a larger supercell of 160 atoms", "program": "Our DFT code, after the semilocal runs in VASP 6.6.1, with our own scripts for the search, the relaxations and the size correction", "known_error": "As it's run here, 19 levels of single donors were 0.10 eV from measured ones on average, or 32% of their mean depth. It gave no value for 1 more, which may be the harder ones. The tests of the method as it's run here weren't blind: the calculation, and our rules for which values count, were refined after results on those cases had been seen, though nothing was fitted to them. With an earlier build of VASP, no larger supercell and the atoms held, a blind test missed our pass mark on 20 donors, whose depths were 0.13 eV from measured ones on average (59% of the mean depth)."}, "values": {"host_band_gap_eV": 5.65, "stable_charges": [1, -1], "transition_levels": [{"charges": "+1/-1", "above_valence_band_eV": 3.57, "below_conduction_band_eV": 2.09}]}}, "DD-RSH-CAM": {"method": {"name": "DD-RSH-CAM supercell at one k-point, with the atoms relaxed from where r²SCAN left them after a search in PBEsol, and also from where the other hybrid did, and corrected for its size, with r²SCAN's changes of energy in a larger supercell of 160 atoms", "program": "Our DFT code, after the semilocal runs in VASP 6.6.1, with our own scripts for the search, the relaxations and the size correction", "known_error": "As it's run here, 20 levels of single donors were 0.15 eV from measured ones on average, or 50% of their mean depth, and mostly too deep. The tests of the method as it's run here weren't blind: the calculation, and our rules for which values count, were refined after results on those cases had been seen, though nothing was fitted to them. With an earlier build of VASP, no larger supercell and the atoms held, a blind test missed our pass mark on 17 donors, whose depths were 0.19 eV from measured ones on average (79% of the mean depth)."}, "values": {"host_band_gap_eV": 7.08, "stable_charges": [1, -1], "transition_levels": [{"charges": "+1/-1", "above_valence_band_eV": 4.64, "below_conduction_band_eV": 2.44}]}}}, "formation_energy_from_the_elements_in_mid_gap": {"about": "The guest comes from its element at 0 K, and any atom that it replaces returns to its own, so no compound limits their chemical potentials. The Fermi level is in the middle of HSE06's gap, and each method has its own lowest charge there. The elements have r²SCAN's structures and magnetic orders in each method, but for weak moments and moves worth under 0.05 eV, and any change that r²SCAN found in a larger supercell is added in each. Unless it's noted otherwise, the r²SCAN and rev-vdW-DF2 values are VASP's, shifted by our DFT code's difference from it on single points in r²SCAN. The HSE06 value comes from the same code and supercells as its levels, with no dispersion forces. The rev-vdW-DF2 value comes from single points in VASP on r²SCAN's structures and spins, at each charge within 0.5 eV of the lowest in r²SCAN. HSE06's and rev-vdW-DF2's formation energies haven't been checked against measurements. HSE06's value rests on elemental Y, and a hybrid is poorly suited to a metal with partly filled d bands.", "r²SCAN": {"program": "VASP, shifted towards our DFT code", "charge": 1, "energy_eV": 6.44}, "HSE06": {"program": "our DFT code", "charge": 1, "energy_eV": 6.42, "by_charge_with_fermi_level_at_valence_band_top_eV": {"+1": 3.6, "−1": 10.73}}, "rev-vdW-DF2": {"program": "VASP, shifted towards our DFT code", "charge": 1, "energy_eV": 6.24}, "agreement": {"on_the_sign": "they agree", "spread_eV": 0.2, "spread_as_percent_of_the_mean_size": 3}}, "explaining_quantities": {"about": "These are for the first supercell, and the charges that came out stable, except those whose energy is only an estimate. Each functional relaxes from the last one's structure, and stops once it's predicted to gain under 8 meV more (16 in r²SCAN, after its first step), so distances may be a few hundredths of an Å off its own minimum, or still the last one's. One k-point can split bonds that should be equal, by as much as 6% for a soft centre in a narrow gap, and so a splitting of that size doesn't show a real distortion. A guest's move off its site may be false too. Orbitals are Kohn–Sham ones at the supercell's one k-point, which misses the band edges, and count from that functional's own valence-band top with no correction for the cell's charge, so they aren't transition levels. The nearest atoms needn't all be bonded.", "host_band_edges_on_r²SCAN's_structure_with_the_mean_potentials_aligned": {"r²SCAN": {"valence_band_top_eV": 0.0, "conduction_band_bottom_eV": 4.67}, "HSE06": {"valence_band_top_eV": -0.74, "conduction_band_bottom_eV": 4.92}}, "host_static_permittivity_in_r²SCAN_principal_values": [12.8, 12.8, 12.8], "r²SCAN": {"moments_and_shares": "within VASP's atomic spheres", "nearest_atoms_of_the_replaced_atom_Å": {"O": [2.28, 2.28, 2.28, 2.28, 2.28, 2.28]}, "by_charge": {"+1": {"nearest_atoms_Å": {"O": [1.99, 1.99, 1.99, 2.0, 2.0, 2.0]}, "guest_off_its_site_Å": 0.0, "largest_move_of_a_host_atom_Å": 0.32, "the_cell's_moment_μB": 0, "highest_filled_orbital": {"eV": -0.06, "percent_on_the_guest": 0}, "lowest_empty_orbital": {"eV": 4.09, "percent_on_the_guest": 22}}, "-1": {"no_atom_moved_in_this_functional": true, "nearest_atoms_Å": {"O": [2.06, 2.06, 2.25, 2.58, 2.76, 2.81]}, "guest_off_its_site_Å": 0.28, "largest_move_of_a_host_atom_Å": 0.31, "the_cell's_moment_μB": 0, "highest_filled_orbital": {"eV": 1.54, "percent_on_the_guest": 32}, "lowest_empty_orbital": {"eV": 5.04, "percent_on_the_guest": 13}}}}, "HSE06": {"moments_and_shares": "Hirshfeld's and Voronoi's, in our DFT code", "nearest_atoms_of_the_replaced_atom_Å": {"O": [2.28, 2.28, 2.28, 2.28, 2.28, 2.28]}, "by_charge": {"+1": {"nearest_atoms_Å": {"O": [1.98, 1.98, 1.98, 1.99, 1.99, 1.99]}, "guest_off_its_site_Å": 0.0, "largest_move_of_a_host_atom_Å": 0.33, "the_cell's_moment_μB": 0, "highest_filled_orbital": {"eV": -0.05, "percent_on_the_guest": 0}, "lowest_empty_orbital": {"eV": 5.24, "percent_on_the_guest": 12}}, "-1": {"nearest_atoms_Å": {"O": [1.96, 2.01, 2.17, 2.72, 2.87, 2.95]}, "guest_off_its_site_Å": 0.36, "largest_move_of_a_host_atom_Å": 0.39, "the_cell's_moment_μB": 0, "highest_filled_orbital": {"eV": 1.96, "percent_on_the_guest": 36}, "lowest_empty_orbital": {"eV": 6.09, "percent_on_the_guest": 6}}}}, "DD-RSH-CAM": {"moments_and_shares": "Hirshfeld's and Voronoi's, in our DFT code", "nearest_atoms_of_the_replaced_atom_Å": {"O": [2.28, 2.28, 2.28, 2.28, 2.28, 2.28]}, "by_charge": {"+1": {"nearest_atoms_Å": {"O": [1.97, 1.97, 1.97, 1.97, 1.97, 1.98]}, "guest_off_its_site_Å": 0.0, "largest_move_of_a_host_atom_Å": 0.34, "the_cell's_moment_μB": 0, "highest_filled_orbital": {"eV": -0.05, "percent_on_the_guest": 0}, "lowest_empty_orbital": {"eV": 6.84, "percent_on_the_guest": 8}}, "-1": {"nearest_atoms_Å": {"O": [1.92, 1.96, 2.02, 2.93, 2.98, 3.09]}, "guest_off_its_site_Å": 0.44, "largest_move_of_a_host_atom_Å": 0.48, "the_cell's_moment_μB": 0, "highest_filled_orbital": {"eV": 2.55, "percent_on_the_guest": 44}, "lowest_empty_orbital": {"eV": 7.56, "percent_on_the_guest": 4}}}}}, "structure": {"host": {"relaxed_in": "r²SCAN", "relaxed_by": "our DFT code", "cell": {"a": 10.609}, "sites": [["Y", "8a", 0, 0, 0], ["Y", "24d", 0.2826, 0, 0.25], ["O", "48e", 0.0983, 0.1408, 0.6299]], "starting_structure": "a measured one from the Crystallography Open Database"}, "defect_in_r²SCAN": {"supercell_vectors_Å": [[0.0, 0.0, -10.609], [0.0, 10.609, 0.0], [10.609, 0.0, 0.0]], "the_16_nearest_atoms_from_the_guest_by_charge_Å": {"+1": [["O", 1.26, -0.81, 1.31], ["O", 1.31, 1.26, -0.81], ["O", -0.81, 1.31, 1.26], ["O", -1.27, 0.81, -1.31], ["O", -1.31, -1.27, 0.81], ["O", 0.82, -1.32, -1.27], ["Y", -0.03, 2.6, -2.25], ["Y", 2.24, 0.03, -2.61], ["Y", -2.61, 2.24, 0.03], ["Y", -2.25, -0.03, 2.61], ["Y", 2.61, -2.25, -0.03], ["Y", 0.03, -2.61, 2.25], ["Y", 0.04, 2.63, 2.98], ["Y", 2.98, 0.04, 2.64], ["Y", 2.64, 2.98, 0.04], ["Y", -0.04, -2.64, -2.98]], "-1": [["O", 0.85, -1.35, -1.3], ["O", 1.15, -0.88, 1.47], ["O", 1.32, 1.5, -1.02], ["O", -1.83, -1.33, 1.24], ["O", -1.74, 1.38, -1.64], ["O", -1.46, 1.82, 1.56], ["Y", 2.45, -2.19, 0.06], ["Y", 2.1, 0.15, -2.6], ["Y", -0.26, -2.49, 2.35], ["Y", -0.23, 2.78, -2.25], ["Y", -2.52, 0.18, 2.68], ["Y", -2.85, 2.44, 0.03], ["Y", -0.24, -2.5, -2.93], ["Y", 2.76, 0.15, 2.7], ["Y", 2.41, 3.13, 0.06], ["O", 3.57, 1.52, 1.11]]}}}, "notes": {"on all the methods": ["Charges from +1 to −1 were calculated, in a supercell of 80 atoms whose images lie 10.6 Å apart. There, at one mean-value k-point, away from Γ, VASP relaxed 45 defect structures with PBEsol, and then, with r²SCAN, the best at each charge that the defect held. A relaxation stops, often at its first step in the second functional, once it is predicted to gain under 4 meV more in the first or 8 meV in the second (16 after its first step), and that gain is counted. One that runs out of steps may have up to 50 meV left. The size correction (after Kumagai and Oba) uses a static permittivity of 12.8. Of the structures in PBEsol, 16 began from random distortions on the reported site, at charges of +1 and −1. Where PBEsol left other forms near the best there, the lowest few were relaxed in r²SCAN too. Last, five in PBEsol began from the best structure of a nearby charge. That stage found no clearly lower state that is counted. Since the first supercell's size can decide between close structures, one more of them, at a charge of −1, was relaxed in r²SCAN in a larger one too. No clearly lower state came of that. Each of two sites of Y had its own search through the charges. The numbers here are for the site Y1, on which the defect costs least in r²SCAN, to within 0.05 eV, at a charge of −1.", "The levels on the other site are only for information, and are from r²SCAN's energies in the first supercell, counted from HSE06's valence-band top. On Y2 it costs as much in mid-gap, and has (+1/−1) at 3.67 eV.", "Only the nearest neighbours are listed, so longer bonds may be left out.", "An element's sites are numbered in the order in which the structure lists them.", "Every value leaves out spin–orbit coupling, which in r²SCAN hardly changes the host's gap.", "The host was relaxed with its symmetry kept. On a coarser k-mesh that both codes took, VASP's gap with the supercell's PAW files differs from our DFT code's in HSE06 by −0.007 eV (−0.1%), and in DD-RSH-CAM by −0.018 eV (−0.3%).", "DD-RSH-CAM's share of exact exchange comes from the electronic permittivity in r²SCAN, and wasn't made self-consistent. Fitted to the screening in the random-phase approximation on r²SCAN's bands, its inverse range is 1.37 Å⁻¹.", "The search can still miss a lower structure. In 91 settled defects of a random sample, twelve further random starting structures at each charge that they held lowered the least energy at some Fermi level by over 0.1 eV in 11, in r²SCAN's first supercell. The median of those falls was 0.4 eV (17% of the gap), and the largest 1.9 eV. Counting unstable charges too, 27 of 424 states fell by over 0.1 eV. This record's values include no such further random structures.", "To scale any error here, 0.1 eV is 1.8% of this crystal's gap in HSE06. The tests and other runs of ours that the methods' notes cite mostly used earlier builds of the programs."], "on r²SCAN": ["Aligned by the mean electrostatic potential, HSE06's valence-band top lies 0.74 eV below r²SCAN's, and its conduction-band bottom 0.24 eV above r²SCAN's, whose gap is 4.67 eV with the supercell's settings. Unless it is said below, a deep level stays put while those edges move, so its depth changes by that edge's shift.", "With r²SCAN, VASP also relaxed the states that are stable or nearly so in a larger supercell, of 160 atoms whose images lie 15.0 Å apart, and corrected them likewise. That changed their energies by −0.02 eV at +1, −0.08 eV at 0 and −0.01 eV at −1. The results include those changes, while the structures and the relaxation that follows a capture are the first cell's. Any other charge takes the change of the nearest one that was repeated. Counting from the valence-band top, the first cell alone gave (+1/−1) at 3.61 eV.", "The level (+1/−1) takes more than one electron at once (negative U), and there the charge 0 lies 0.50 eV higher.", "At a charge of +1, it has 6 O at 1.99 Å, where Y had 6 O at 2.28 Å. At a charge of −1, it has 3 O at 2.06 to 2.25 Å, where Y had 6 O at 2.28 Å (of which 3 O are now 2.58 to 2.81 Å away), and lies 0.3 Å off the site.", "Of that relaxation, 0.33 eV is the correction for the cell's size, mostly for the ions' polarisation beyond it. The motion and its forces are only those within the cell. By the forces that set off that motion, the phonons' mean energy is 50 meV, and so the Huang–Rhys factor is 25. That makes the band 0.59 eV wide at half its height in the cold, and 0.69 eV at 300 K. The two states' parabolas cross 0.67 eV up, which is the classical barrier to capture without light. Any error in HSE06's gap passes into these energies. That isn't among the levels above, since the state at a charge of 0 misses being stable by 0.50 eV where it comes nearest. In that state, with one unpaired electron and 38% of the atoms' spin on one Ge, it has 6 O at 2.01 to 2.43 Å, where Y had 6 O at 2.28 Å. Stiff modes rule the phonons' mean energy, so the Huang–Rhys factor is a lower bound. The hole is taken from its band's edge, though by this method it first traps itself in this crystal, by 0.51 eV, which would lower the zero-phonon line by as much. In our tests of an earlier version of this method in GaN, emission peaks were 0.15 to 0.9 eV too low, or 4 to 26% of its gap.", "O₂ is taken as no richer than at 1000 K and 1 bar, and all else is at 0 K. With the Fermi level less than 1.52 eV above the valence-band top its energy is below zero, so it would form until it had pushed the Fermi level back.", "HSE06 often makes so wide a gap too narrow, by a few tenths of an eV or, in the widest, by over 2 eV, so levels may lie further from one edge or both than is given, and one just inside the true gap may be missed. The edges' error also passes into the formation energies of charged states, and of those with a shallow or localised carrier.", "The chemical potentials rest on energies at 0 K in r²SCAN, by our DFT code, of the elements, the host and any competing phases, each relaxed within its symmetry and searched for lower magnetic states in small cells. Those phases were picked from lists of known and predicted crystals by earlier calculations and learned potentials' estimates, so one may have been missed. Unmeasured cells that seem to be only the host with a little of the guest weren't counted.", "The potentials depend on a compound of which our lists have no measured structure. If it isn't really so stable, the defect would usually cost less."], "on HSE06": ["Our DFT code then relaxed the perfect cell and four of the defect's structures in HSE06, on the same lattice. The perfect cell's atoms hardly moved. The valence-band top and the gap of 5.65 eV are HSE06's by our DFT code for the crystal's own cell, whose atoms were relaxed likewise, but on a k-mesh and with its symmetry kept. That hardly changed the gap.", "At each structure's end our DFT code searched for a lower electronic state, with the net spin free. The atoms were held in that search, so it can miss a state that is lower only once they have moved. For the states that count it found none more than 0.03 eV lower.", "At a charge of 0 the defect was also relaxed from the structure and spin that it has in DD-RSH-CAM, which gave the state that counts, whose gain on relaxing is from there.", "With r²SCAN, VASP also relaxed the states that are stable or nearly so in a larger supercell, of 160 atoms whose images lie 15.0 Å apart, and corrected them likewise. That changed their energies by −0.02 eV at +1, −0.08 eV at 0 and −0.01 eV at −1. HSE06 wasn't run in that cell, and its energies at those charges are given the same changes. Any other charge takes the change of the nearest one that was repeated.", "As the Fermi level rises through the gap, the defect's charge goes from +1 to −1. (+1/−1) lies 3.57 eV above the valence-band top and 2.09 eV below the conduction-band bottom. It takes more than one electron at once (negative U), and there the charge 0 lies 0.43 eV higher.", "Counting from the valence-band top, the study from r²SCAN's energies, in the same gap, has (+1/−1) at 3.62 eV.", "At a charge of +1, it has 6 O at 1.99 Å, where Y had 6 O at 2.28 Å. At a charge of −1, it has 3 O at 1.96 to 2.17 Å, where Y had 6 O at 2.28 Å (of which 3 O are now 2.72 to 2.95 Å away), and lies 0.4 Å off the site.", "The defect's own relaxation in HSE06 gained 0.01 eV at +1, 0.05 eV at 0 and 0.04 eV at −1.", "The following capture's numbers are only for information, and aren't settled, since one of its two states isn't counted as stable. At a charge of −1 the defect can capture a hole from the valence-band top, which frees 3.14 eV. The atoms then move, by 5.5 amu^½ Å in mass-weighted distance, and give 1.35 eV to phonons, so the emission peaks at 1.79 eV. Of that relaxation, 0.34 eV is the correction for the cell's size, mostly for the ions' polarisation beyond it. The motion and its forces are only those within the cell. By the forces that set off that motion, the phonons' mean energy is 51 meV, and so the Huang–Rhys factor is 27. That makes the band 0.62 eV wide at half its height in the cold, and 0.71 eV at 300 K. The two states' parabolas cross 0.59 eV up, which is the classical barrier to capture without light. Any error in HSE06's gap passes into these energies. This capture is at the level (0/−1), 3.14 eV above the valence-band top and 2.52 eV below the conduction-band bottom. That isn't among the levels above, since the state at a charge of 0 misses being stable by 0.43 eV where it comes nearest. In that state, with one unpaired electron and 44% of the atoms' spin on one Ge, it has 3 O at 1.89 Å, where Y had 6 O at 2.28 Å (of which 3 O are now 2.63 Å away), and lies 0.3 Å off the site.", "HSE06 often makes so wide a gap too narrow, by a few tenths of an eV or, in the widest, by over 2 eV, so levels may lie further from one edge or both than is given, and one just inside the true gap may be missed."], "on DD-RSH-CAM": ["Our DFT code then relaxed the perfect cell and four of the defect's structures in DD-RSH-CAM, on the same lattice. The perfect cell's atoms moved by up to 0.01 Å, which gained 0.03 eV, and the defect's structures were given the same moves beforehand. The valence-band top and the gap of 7.08 eV are DD-RSH-CAM's by our DFT code for the crystal's own cell, whose atoms were relaxed likewise, but on a k-mesh and with its symmetry kept. That hardly changed the gap. DD-RSH-CAM's share of exact exchange falls from 100% at short range to 27% at long range, which is the inverse of the crystal's electronic permittivity, and is half way between at 0.3 Å.", "At each structure's end our DFT code searched for a lower electronic state, with the net spin free. The atoms were held in that search, so it can miss a state that is lower only once they have moved. For the states that count it found none more than 0.03 eV lower.", "At a charge of 0 the defect was also relaxed from the structure and spin that it has in HSE06, which gave no clearly lower state that it holds tightly.", "With r²SCAN, VASP also relaxed the states that are stable or nearly so in a larger supercell, of 160 atoms whose images lie 15.0 Å apart, and corrected them likewise. That changed their energies by −0.02 eV at +1, −0.08 eV at 0 and −0.01 eV at −1. DD-RSH-CAM wasn't run in that cell, and its energies at those charges are given the same changes. Any other charge takes the change of the nearest one that was repeated.", "As the Fermi level rises through the gap, the defect's charge goes from +1 to −1. (+1/−1) lies 4.64 eV above the valence-band top and 2.44 eV below the conduction-band bottom. It takes more than one electron at once (negative U), and there the charge 0 lies 0.38 eV higher.", "Counting from the valence-band top, the study from r²SCAN's energies, in HSE06's gap of 5.7 eV, has (+1/−1) at 3.62 eV. That puts (+1/−1) 2.04 eV below HSE06's conduction-band bottom.", "At a charge of +1, it has 6 O at 1.97 Å, where Y had 6 O at 2.28 Å. At a charge of −1, it has 3 O at 1.92 to 2.02 Å, where Y had 6 O at 2.28 Å (of which 3 O are now 2.93 to 3.09 Å away), and lies 0.4 Å off the site.", "The defect's own relaxation in DD-RSH-CAM gained 0.04 eV at +1, 0.45 eV at 0 and 0.17 eV at −1.", "The following capture's numbers are only for information, and aren't settled, since one of its two states isn't counted as stable. At a charge of −1 the defect can capture a hole from the valence-band top, which frees 4.26 eV. The atoms then move, by 6.3 amu^½ Å in mass-weighted distance, and give 1.38 eV to phonons, so the emission peaks at 2.88 eV. Of that relaxation, 0.35 eV is the correction for the cell's size, mostly for the ions' polarisation beyond it. The motion and its forces are only those within the cell. By the forces that set off that motion, the phonons' mean energy is 57 meV, and so the Huang–Rhys factor is 24. That makes the band 0.66 eV wide at half its height in the cold, and 0.74 eV at 300 K. The two states' parabolas cross 1.5 eV up, which is the classical barrier to capture without light. Any error in DD-RSH-CAM's gap passes into these energies. This capture is at the level (0/−1), 4.26 eV above the valence-band top and 2.82 eV below the conduction-band bottom. That isn't among the levels above, since the state at a charge of 0 misses being stable by 0.38 eV where it comes nearest. In that state, with one unpaired electron and 49% of the atoms' spin on one Ge, it has 3 O at 1.84 Å, where Y had 6 O at 2.28 Å (of which 3 O are now 2.64 to 2.78 Å away), and lies 0.3 Å off the site.", "In our tests on oxides of Zn, Cd or main-group metals, DD-RSH-CAM's gap was usually wider than the measured one, in nine of them by 0.7 eV on average. So this gap may be too wide, and levels may lie nearer one edge or both than is given."]}, "run_times": ["HSE06 single point, with a search for lower states, in our DFT code (80 atoms): 388 s on 8 vCPUs (AMD EPYC).", "HSE06 relaxation, with a search for lower states, in our DFT code (80 atoms): 232 s on 8 vCPUs (AMD EPYC).", "HSE06 band edges of the host in our DFT code (40 atoms): 54 s on 16 vCPUs (AMD EPYC).", "HSE06 relaxation of the host's own cell in our DFT code (40 atoms): 318 s on 8 vCPUs (Intel Xeon).", "HSE06 band edges of the host in our DFT code (40 atoms): 151 s on 8 vCPUs (Intel Xeon).", "HSE06 relaxation, with a search for lower states, in our DFT code, 4 runs (80 atoms): 17 to 31 s each on one H200.", "DD-RSH-CAM single point, with a search for lower states, in our DFT code (80 atoms): 528 s on 8 vCPUs (AMD EPYC).", "DD-RSH-CAM relaxation, with a search for lower states, in our DFT code, 2 runs (80 atoms): 414 to 2,028 s each on 8 vCPUs (AMD EPYC, Intel Xeon).", "DD-RSH-CAM band edges of the host in our DFT code (40 atoms): 93 s on 16 vCPUs (AMD EPYC).", "DD-RSH-CAM relaxation of the host's own cell in our DFT code (40 atoms): 278 s on 8 vCPUs (AMD EPYC).", "DD-RSH-CAM band edges of the host in our DFT code (40 atoms): 675 s on 8 vCPUs (Intel Xeon).", "DD-RSH-CAM relaxation, with a search for lower states, in our DFT code, 4 runs (80 atoms): 37 to 54 s each on one H200.", "HSE06 single point, with a search for lower states, in our DFT code (80 atoms): 20 s on one H200.", "DD-RSH-CAM single point, with a search for lower states, in our DFT code (80 atoms): 26 s on one H200.", "HSE06 single point of a reference in our DFT code, 2 runs (2 atoms): 20 to 32 s each on 8 vCPUs (AMD EPYC).", "r²SCAN single point, with a search for lower states, in our DFT code, 3 runs (80 atoms): 48 to 57 s each on 8 vCPUs (AMD EPYC).", "r²SCAN single point of a reference in our DFT code, 2 runs (2 atoms): 4 to 11 s each on 8 vCPUs (AMD EPYC, Intel Xeon).", "G₀W₀ of the host in our DFT code (40 atoms): 73 s on 16 vCPUs (Intel Xeon).", "G₀W₀ of a doped supercell in our DFT code, 2 runs (80 atoms): 176 to 182 s each on 16 vCPUs (Intel Xeon)."]}